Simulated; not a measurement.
{"formula": "C15H18ClNO2", "space_group": "P2_1", "property": "orbital make-up of the electronic states", "method": {"name": "r²SCAN+rVV10, with Löwdin's projections of the states", "program": "our DFT code", "known_error": "In our tests on 61 crystals, our DFT code and VASP agreed within 0.05 eV on a centre and 1 point on a share nine times in ten, but another choice of orbitals often changes a share by 10 to 60% of itself, and typically moves a centre by 0.1 eV, or by 0.3 for an early metal's d and 0.7 for a metal's p."}, "notes": ["Our DFT code projects the states on free atoms' orbitals, made orthogonal by Löwdin's method, and our own script averages over energy, so counts and shares are approximate.", "A shell's centre is the mean energy of the middle 80% of its filled states, over all its element's atoms, and its marks are the means around their 10% and 90% points. Its count includes its share of the bonds, so a formally empty shell has one too.", "Energies are from the valence-band top, and states are counted down to −12 eV. A shell may have gaps between its marks, so its centre is a mean and needn't be a level. Weight in a distant band can pull a mark far out, and the centre too.", "The shares of the highest filled and the lowest empty state are means over any states that are degenerate with them. Those within 0.3 eV can differ, since a flatter band nearby can outweigh that state.", "The rest of the states lies in shells that aren't named, such as most elements' outer s, or in no orbital, as between the atoms.", "The remaining notes are on the crystal's structure and ground state.", "In a crystal of molecules, the gap in r²SCAN+rVV10 was typically 35 to 45% narrower than by G₀W₀ in our tests."], "caution": "Some of these results are doubtful; see the notes after them.", "values": {"filled_shells": {"C 2p": {"electrons_per_atom": 2.8, "centre_eV": -4.9, "lower_mark_eV": -9.2, "upper_mark_eV": -1.7}, "H 1s": {"electrons_per_atom": 0.7, "centre_eV": -5.48, "lower_mark_eV": -10.0, "upper_mark_eV": -2.6}, "O 2p": {"electrons_per_atom": 4.7, "centre_eV": -2.32, "lower_mark_eV": -6.2, "upper_mark_eV": -0.1}, "N 2p": {"electrons_per_atom": 3.2, "centre_eV": -6.66, "lower_mark_eV": -9.9, "upper_mark_eV": -3.0}, "Cl 3p": {"electrons_per_atom": 5.1, "centre_eV": -3.38, "lower_mark_eV": -6.7, "upper_mark_eV": -1.6}}, "shares_within_0.3_eV_of_the_valence_band_top_percent": {"O 2p": 75, "C 2p": 17, "H 1s": 3, "N 2p": 2, "Cl 3p": 1, "the rest": 3}, "shares_within_0.3_eV_of_the_conduction_band_bottom_percent": {"C 2p": 87, "H 1s": 2, "Cl 3p": 1, "the rest": 9}, "shares_of_the_highest_filled_state_percent": {"O 2p": 74, "C 2p": 19, "Cl 3p": 3, "H 1s": 2, "N 2p": 1, "the rest": 2}, "shares_of_the_lowest_empty_state_percent": {"C 2p": 88, "H 1s": 2, "Cl 3p": 1, "the rest": 9}}, "structure": {"cell": {"a": 8.203, "b": 6.334, "c": 12.419, "beta": 100.5}, "sites": [["C", "2a", 0.0172, 0, 0.1871], ["C", "2a", 0.0722, 0.1016, 0.1003], ["C", "2a", 0.0793, 0.8012, 0.7031], ["C", "2a", 0.0772, 0.2776, 0.3864], ["C", "2a", 0.0942, 0.8118, 0.226], ["C", "2a", 0.1254, 0.5926, 0.7672], ["C", "2a", 0.1979, 0.0169, 0.0525], ["C", "2a", 0.2074, 0.4352, 0.7002], ["C", "2a", 0.2185, 0.7222, 0.1783], ["C", "2a", 0.2279, 0.8769, 0.6539], ["C", "2a", 0.2687, 0.8262, 0.0919], ["C", "2a", 0.3426, 0.5393, 0.6494], ["C", "2a", 0.3625, 0.7855, 0.4954], ["C", "2a", 0.392, 0.8852, 0.7352], ["C", "2a", 0.4689, 0.6626, 0.7324], ["H", "2a", 0.0151, 0.2487, 0.0684], ["H", "2a", 0.0535, 0.9211, 0.7609], ["H", "2a", 0.0585, 0.7288, 0.2943], ["H", "2a", 0.1179, 0.3657, 0.6339], ["H", "2a", 0.1403, 0.6616, 0.5344], ["H", "2a", 0.1968, 0.0217, 0.6075], ["H", "2a", 0.2185, 0.6372, 0.8385], ["H", "2a", 0.2387, 0.0969, -0.015], ["H", "2a", 0.2633, 0.3069, 0.7536], ["H", "2a", 0.2715, 0.5721, 0.2084], ["H", "2a", 0.3064, 0.9298, 0.4576], ["H", "2a", 0.3618, 0.6626, 0.434], ["H", "2a", 0.3723, 0.9287, 0.8168], ["H", "2a", 0.3969, 0.4256, 0.6004], ["H", "2a", 0.4102, 0.1711, 0.2922], ["H", "2a", 0.4732, 1.0047, 0.7098], ["H", "2a", 0.4886, 0.8154, 0.5386], ["H", "2a", 0.4858, 0.5851, 0.8119], ["O", "2a", 0.0602, 0.1655, 0.4688], ["O", "2a", 0.2078, 0.3655, 0.3727], ["N", "2a", 0.2603, 0.7096, 0.5741], ["Cl", "2a", 0.4242, 0.7145, 0.0317]], "relaxed_in": "r²SCAN+rVV10", "starting_structure": "a measured one from the Crystallography Open Database"}, "ground_state": {"method": "r²SCAN+rVV10", "program": "our DFT code", "energy_above_hull_meV_per_atom": 174, "magnetic_order": "none"}, "notes_on_the_results": {"notes": ["What a shell has below the lowest energy that is counted, as in the 2s bands of N, O and F, is left out, so its count can be short. That limit may run through a band here, so the marks and centres of H 1s may depend on it.", "The remaining notes are on the crystal's structure and ground state.", "Its volume ends 5% smaller than in the measured structure from which it began. The calculation leaves out thermal and zero-point expansion."]}, "run_times": {"this_property": ["Our DFT code, r²SCAN+rVV10 single point with density of states (74 atoms, 36 k-points, 315-point k-mesh for the density of states): 5.5 min on 16 vCPUs (Intel Xeon)."]}}